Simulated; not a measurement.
{"formula": "MnSnSb", "space_group": "Fddd", "property": "relaxed structure and formation energy", "method": {"name": "r²SCAN", "program": "dft", "known_error": "On magnetic metals in our tests, it missed measured formation enthalpies by 0.08 eV per atom and volumes by 2% on average. Its competing phases and elements may have used any of our builds. Put on one zero, their energies agreed within 0.13 meV per atom in nine of ten, but about one magnetic run in fifty ended in another state."}, "notes": ["A learned potential took the relaxation's first steps, and DFT finished it. No distortion of lower symmetry was looked for, except any that an order of spins or orbitals brings, so the crystal may be unstable against one.", "The values with spin–orbit coupling rest on a further run, with no atom moved and the spins started along c. All the others leave it out.", "The hull is built from a list of measured and predicted phases of these elements, in the same method. Most of those were relaxed by a learned potential and then loosely by DFT, which in a few left the potential's cell as it was.", "In our tests the cohesive energies of 22 transition metals missed by 0.4 eV per atom on average, and a compound carries its elements' errors in proportion.", "The states at the Fermi level are averaged over about 0.1 eV.", "Our list of phases has no other structure of this formula, so none was compared.", "r²SCAN puts grey tin, the reference for Sn, about 0.1 eV per atom too far below white tin, the metal (against the real difference in Mehl et al., arXiv:2010.07168). So a metal's formation energy can be about 0.1 eV too high for each Sn atom, as our fit to measured intermetallics also finds, with a wide scatter. That changes its energy above the hull only where elemental Sn is a competing phase.", "r²SCAN can give a metal moments that are too large, or that the real one lacks, and can choose the wrong order.", "r²SCAN's large moments on Mn made several metals' volumes over 5% too large in our tests."], "structure": {"origin_choice": 2, "cell": {"a": 5.411, "b": 9.669, "c": 19.595}, "sites": [["Mn", "16g", 0.125, 0.125, 0.2505], ["Sn", "16f", 0.125, 0.292, 0.125], ["Sb", "16g", 0.125, 0.125, 0.546]], "relaxed_in": "r²SCAN", "before_relaxation": {"source": "a calculated one from the Alexandria database", "space_group": "Fddd", "origin_choice": 2, "cell": {"a": 5.373, "b": 9.6, "c": 19.087}, "sites": [["Mn", "16g", 0.125, 0.125, 0.2514], ["Sn", "16f", 0.125, 0.291, 0.125], ["Sb", "16g", 0.125, 0.125, 0.5454]]}}, "values": {"formation_energy_eV_per_atom": 0.024, "energy_above_hull_meV_per_atom": 180, "cohesive_energy_eV_per_atom": 2.99, "band_gap_eV": 0.0, "states_at_fermi_level_per_eV_per_atom": 0.57, "unenhanced_sommerfeld_coefficient_mJ_per_K2_per_mol_of_atoms": 1.34, "density_g_per_cm3": 7.66, "volume_Å3_per_atom": 21.36, "magnetic_order": "ferromagnetic", "kind_of_order_is_decided_in_this_method": true, "net_moment_μB_per_formula_unit": 3.21, "formation_energy_with_spin_orbit_eV_per_atom": 0.028, "band_gap_with_spin_orbit_eV": 0.0, "states_at_fermi_level_with_spin_orbit_per_eV_per_atom": 0.57, "dimensions_of_bonding": 3, "is_polar": false, "nearest_neighbours_Å": {"Mn–Mn": 2.77, "Mn–Sb": 2.86, "Mn–Sn": 2.9}, "neighbours": {"Mn": "2 Mn at 2.77 Å, 4 Sb (2 at 2.86 and 2 at 2.91 Å) and 4 Sn (2 at 2.90 and 2 at 2.94 Å)", "Sn": "4 Mn (2 at 2.90 and 2 at 2.94 Å), 3 Sn (2 at 3.15 and 1 at 3.23 Å) and 6 Sb (4 at 3.51 and 2 at 3.57 Å)", "Sb": "4 Mn (2 at 2.86 and 2 at 2.91 Å), 3 Sb (1 at 3.09 and 2 at 3.31 Å) and 6 Sn (4 at 3.51 and 2 at 3.57 Å)"}, "lowest_mixture_of_other_formulas": [{"formula": "MnSb", "space_group": "P6_3/mmc", "share_of_atoms": 0.667, "formation_energy_eV_per_atom": -0.235, "structure_is_from": "the Materials Project"}, {"formula": "Sn", "share_of_atoms": 0.333}], "energy_above_that_mixture_meV_per_atom": 180}, "notes_on_the_results": {"notes": ["The formation energy is relative to antiferromagnetic δ-Mn (lower in r²SCAN than its usual form), grey Sn and rhombohedral Sb."]}, "run_times": {"relaxation_and_ground_state": ["The learned potential PET-OMat, first guess at the structure, which DFT may not use (12 atoms): 13 s on 4 vCPUs (Intel Xeon).", "r²SCAN single point (12 atoms, 48 k-points, spin-polarised): 18 s on 4 vCPUs (Intel Xeon).", "r²SCAN single point, 15 runs (spin-polarised): from 6 s (12 atoms, 160 k-points, light settings) to 75 s (24 atoms, 192 k-points) on 16 vCPUs, summing to 6.3 min.", "r²SCAN relaxation, 6 runs (spin-polarised): from 18 s (12 atoms, 160 k-points, 2 steps) to 71 s (12 atoms, 160 k-points, 6 steps) on 16 vCPUs, summing to 4.6 min.", "r²SCAN single point with band energies (12 atoms, 384 k-points, bands at 200 k-points, spin-polarised): 98 s on 16 vCPUs (Intel Xeon).", "r²SCAN single point with density of states (12 atoms, 81 k-points, 648-point k-mesh for the density of states, spin-polarised): 32 s on 16 vCPUs (Intel Xeon).", "r²SCAN+SOC single point with density of states (12 atoms, 81 k-points, 648-point k-mesh for the density of states): 59 s on 16 vCPUs (AMD EPYC).", "Together these used 3.8 vCPU-hours."]}}